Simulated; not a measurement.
{"formula": "Hf3CBi", "space_group": "Cmcm", "property": "Bader charges", "method": {"name": "r²SCAN, with Bader's analysis of the density", "program": "our DFT code", "known_error": "In our tests on over 100 crystals, our DFT code's and VASP's mean charges of an element differed by 0.01 e in the median, and by about 0.3 e at most, in perchlorates, where our DFT code's match a calculation with all the electrons."}, "notes": ["A Bader charge is not an oxidation state: in a salt it's usually smaller, and in an alloy it also counts how the atoms share the space.", "Our own script averages the atoms' charges, and gives any maximum of the density on a bond between two like atoms of a non-metal or metalloid to those atoms.", "Electrons between the atoms, as in an electride, count as an atom's unless the density has a maximum there.", "The values leave out spin–orbit coupling."], "values": {"mean_charges_e": {"Hf": 1.29, "C": -2.34, "Bi": -1.54}, "mean_basin_volumes_Å3": {"Hf": 16.0, "C": 14.9, "Bi": 31.1}}, "structure": {"cell": {"a": 3.5, "b": 12.155, "c": 8.844}, "sites": [["Hf", "4c", 0, 0.0435, 0.25], ["Hf", "8f", 0, 0.3826, 0.0505], ["C", "4a", 0, 0, 0], ["Bi", "4c", 0, 0.7428, 0.25]], "relaxed_in": "r²SCAN", "starting_structure": "a calculated one, made by putting other elements into a structure from the Materials Project or the Crystallography Open Database and relaxing it with the learned potential PET-OMat"}, "ground_state": {"method": "r²SCAN", "program": "our DFT code", "energy_above_hull_meV_per_atom": 0, "magnetic_order": "none"}, "run_times": {"this_property": ["Our DFT code, r²SCAN single point with Bader charges (10 atoms, 450 k-points): 61 s on 4 vCPUs (AMD EPYC)."]}}